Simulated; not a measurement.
{"formula": "Ba4Pd3In", "space_group": "Pmm2", "property": "relaxed structure and formation energy", "method": {"name": "r²SCAN", "program": "dft", "known_error": "On alloys and other crystals with few anions or none in our tests, it missed measured formation enthalpies by 0.05 eV per atom and volumes by 1.5% on average. Its competing phases and elements may have used any of our builds. Put on one zero, their energies agreed within 0.13 meV per atom in nine of ten, but about one magnetic run in fifty ended in another state."}, "notes": ["A learned potential took the relaxation's first steps, and DFT finished it. No distortion of lower symmetry was looked for, except any that an order of spins or orbitals brings, so the crystal may be unstable against one.", "The hull is built from a list of measured and predicted phases of these elements, in the same method. Most of those were relaxed by a learned potential and then loosely by DFT, which in a few left the potential's cell as it was.", "In our tests the cohesive energies of 22 transition metals missed by 0.4 eV per atom on average, and a compound carries its elements' errors in proportion.", "The states at the Fermi level are averaged over about 0.1 eV.", "A label such as Ba1 counts that element's sites, in the structure's order.", "The formation energy is relative to bcc Ba, fcc Pd (ferromagnetic in r²SCAN, unlike the real metal; the moments lower that metal by about 10 meV per Pd atom) and tetragonal In.", "Our list of phases has no other structure of this formula, so none was compared."], "values": {"formation_energy_eV_per_atom": -0.535, "energy_above_hull_meV_per_atom": 52, "cohesive_energy_eV_per_atom": 3.39, "band_gap_eV": 0.0, "states_at_fermi_level_per_eV_per_atom": 0.57, "unenhanced_sommerfeld_coefficient_mJ_per_K2_per_mol_of_atoms": 1.35, "density_g_per_cm3": 6.1, "volume_Å3_per_atom": 33.47, "magnetic_order": "none", "dimensions_of_bonding": 3, "is_polar": true, "nearest_neighbours_Å": {"Pd–In": 2.78, "Pd–Pd": 2.9, "Ba–Pd": 3.22}, "neighbours": {"Ba1": "3 Pd (2 at 3.31 and 1 at 3.51 Å) and 4 In at 3.54 Å", "Ba2": "5 Pd (1 at 3.22 and 4 at 3.59 Å), 2 In at 3.40 Å and 4 Ba at 4.16 Å", "Ba3": "7 Pd (2 at 3.23, 4 at 3.45 and 1 at 3.70 Å) and 6 Ba (2 at 3.93 and 4 at 4.16 Å)", "Ba4": "6 Pd (2 at 3.23 and 4 at 3.45 Å), 1 In at 3.84 Å and 2 Ba at 3.93 Å", "Pd1 and Pd2": "2 Pd at 2.90 Å (117° apart) and 7 Ba at 3.22 to 3.51 Å", "Pd3": "2 In at 2.78 Å (125° apart) and 7 Ba (2 at 3.31, 4 at 3.59 and 1 at 3.70 Å)", "In": "2 Pd at 2.78 Å (125° apart) and 7 Ba (2 at 3.40, 4 at 3.54 and 1 at 3.84 Å)"}, "lowest_mixture_of_other_formulas": [{"formula": "BaPd", "space_group": "P6_3/mmc", "share_of_atoms": 0.75, "formation_energy_eV_per_atom": -0.589, "structure_is_from": "the Materials Project"}, {"formula": "BaIn", "space_group": "Cmcm", "share_of_atoms": 0.25, "formation_energy_eV_per_atom": -0.579, "structure_is_from": "the Materials Project"}], "energy_above_that_mixture_meV_per_atom": 52}, "structure": {"cell": {"a": 4.56, "b": 4.94, "c": 11.883}, "sites": [["Ba", "1a", 0, 0, 0], ["Ba", "1b", 0, 0.5, 0.3066], ["Ba", "1c", 0.5, 0, 0.5125], ["Ba", "1d", 0.5, 0.5, 0.7703], ["Pd", "1a", 0, 0, 0.7049], ["Pd", "1b", 0, 0.5, 0.5776], ["Pd", "1c", 0.5, 0, 0.2015], ["In", "1d", 0.5, 0.5, 0.0938]], "relaxed_in": "r²SCAN", "before_relaxation": {"source": "a calculated one from the Alexandria database", "space_group": "Pmm2", "cell": {"a": 4.578, "b": 4.914, "c": 12.185}, "sites": [["Ba", "1a", 0, 0, 0], ["Ba", "1b", 0, 0.5, 0.3052], ["Ba", "1c", 0.5, 0, 0.5162], ["Ba", "1d", 0.5, 0.5, 0.7737], ["Pd", "1a", 0, 0, 0.7118], ["Pd", "1b", 0, 0.5, 0.578], ["Pd", "1c", 0.5, 0, 0.2044], ["In", "1d", 0.5, 0.5, 0.0937]]}}, "notes_on_the_results": {"notes": ["No lower state came from starting with parallel spins."]}, "run_times": {"relaxation_and_ground_state": ["The learned potential PET-MAD, first guess at the structure, which DFT may not use (8 atoms): 16 s on 4 vCPUs (AMD EPYC).", "r²SCAN single point, 5 runs (8 atoms): from 15 s (120 k-points, light settings) to 34 s (120 k-points, spin-polarised, light settings) on 4 vCPUs (AMD EPYC), summing to 2.4 min.", "r²SCAN relaxation (8 atoms, 168 k-points, 7 steps): 20 s on 16 vCPUs (AMD EPYC).", "r²SCAN single point with band energies (8 atoms, 160 k-points, bands at 177 k-points): 15 s on 16 vCPUs (AMD EPYC).", "Together these used 20 vCPU-minutes."]}}